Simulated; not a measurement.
{"formula": "Ba2Bi2O7", "space_group": "Imma", "property": "point defect", "of": {"defect": "Dy on Bi's site", "site": ["Bi", "4d", 0.25, 0.25, 0.75]}, "method": {"name": "r²SCAN supercell at one k-point, searched from several starting structures in PBEsol, corrected for its size, and set against HSE06's band edges, with the 4f electrons of Dy held in the core, as many as Dy³⁺ has", "program": "VASP 6.6.1, with our DFT code for the band edges and the permittivity, and pydefect 0.10.1 for the correction", "known_error": "This sort of defect wasn't checked systematically, but donors' levels deeper than 0.1 eV were 0.4 eV from measured ones on average, and anion vacancies' 0.6 eV; any level at which the 4f shell of Dy gains or loses an electron is missing, and so is any charge that needs one; formation energies were 0.5 eV off for Schottky and Frenkel pairs, nearly all in halides, and a like calculation of neutral oxygen vacancies was 0.8 eV off."}, "notes": ["The 4f electrons of Dy are held in the core, so any band edge, level or trapping that they would bring is left out.", "Only the nearest neighbours are listed, so longer bonds may be left out."], "caution": "Some of these results are doubtful; see the notes after them.", "structure": {"cell": {"a": 8.011, "b": 11.038, "c": 8.175}, "sites": [["Ba", "4a", 0, 0, 0], ["Ba", "4c", 0.25, 0.25, 0.25], ["Bi", "4b", 0, 0, 0.5], ["Bi", "4d", 0.25, 0.25, 0.75], ["O", "4e", 0, 0.25, 0.8512], ["O", "8h", 0, 0.0915, 0.2851], ["O", "16j", 0.204, 0.1192, 0.5673]], "relaxed_in": "r²SCAN", "starting_structure": "a guess, made by putting other elements into another crystal's structure, and relaxing or resizing it with learned potentials"}, "values": {"host_band_gap_eV": 1.43, "stable_charges": null, "transition_levels": [{"charges": "+1/0", "above_valence_band_eV": null, "below_conduction_band_eV": null}, {"charges": "0/-2", "above_valence_band_eV": null, "below_conduction_band_eV": null}], "formation_energy_with_fermi_level_at_valence_band_top_eV": {"+1": 1.77, "0": null, "-1": 4.79, "-2": 5.01}, "formation_energy_with_fermi_level_in_mid_gap_eV": null, "growth_for_these_energies": {"chemical_potentials_from_elements_at_0_K_eV": {"Dy": -9.83, "Bi": -2.92}, "in_equilibrium_with": ["solid BaBiO₃ from the Materials Project", "solid Ba₁₀DyBi₉O₃₀ (structure by analogy)"]}, "unpaired_electrons_outside_4f_shells": {"+1": 1, "0": 0, "-2": 0}}, "ground_state": {"method": "r²SCAN", "program": "our DFT code", "energy_above_hull_meV_per_atom": 0, "magnetic_order": "none"}, "notes_on_the_results": {"notes": ["Charges from +2 to −2 were calculated, in a supercell of 88 atoms whose images lie 11.4 Å apart. There, at one mean-value k-point, away from Γ, VASP relaxed 15 defect structures with PBEsol, and then, with r²SCAN, the best at each charge that the defect held. A relaxation stops, often at its first step in the second functional, once it is predicted to gain under 4 meV more in the first or 8 meV in the second, and that gain is counted. One that runs out of steps may have up to 50 meV left. The size correction (after Kumagai and Oba) uses a static permittivity of 16.5 to 19.4 by axis. Of two sites it is on the one that is lowest at a charge of −2, by 0.44 eV in PBEsol. Its other charges were started only there, and on another site its levels may differ.", "Aligned by the mean electrostatic potential, HSE06's valence-band top lies 0.79 eV below r²SCAN's, and its conduction-band bottom 0.14 eV above r²SCAN's, whose gap is 0.50 eV with the supercell's settings. These values leave out spin–orbit coupling, which widens the ground state's gap by 0.03 eV. Unless it is said below, a deep level stays put while those edges move, so its depth changes by that edge's shift.", "At a charge of −2, it has 6 O at 2.22 to 2.28 Å, where Bi had 6 O at 2.11 to 2.17 Å. At a charge of +1, with one unpaired electron and 80% of the atoms' spin on two O, it has 6 O at 2.08 to 2.39 Å, where Bi had 6 O at 2.11 to 2.17 Å, and lies 0.3 Å off the site, and 2 O atoms have moved 0.9 Å off their sites, and two O have formed a bond of 1.36 Å.", "By these energies the crystal can't form from O₂ at 1000 K and 1 bar (−1.10 eV for O), so the growth that needs the least of that gas is taken, whether or not it is the best.", "The following capture's numbers are only for information, and aren't settled, since the energy of one of its two charges isn't. At a charge of 0 the defect can capture a hole from the valence-band top, which frees 1.22 eV. Its luminescence isn't settled, since with the atoms held the charge of +1 didn't stay on the defect, so these numbers are only for information. The atoms then move, by 5.1 amu^½ Å in mass-weighted distance, and give 0.66 eV to phonons, so the emission peaks at 0.57 eV. Of that relaxation, 0.16 eV is the correction for the cell's size, mostly for the ions' polarisation beyond it. The motion and its forces are only those within the cell. By the forces that set off that motion, the phonons' mean energy is 24 meV, and so the Huang–Rhys factor is 28. That makes the band 0.29 eV wide at half its height in the cold, and 0.45 eV at 300 K. The two states' parabolas cross 0.12 eV up, which is the classical barrier to capture without light. Any error in HSE06's gap passes into these energies. This capture is at the level (+1/0), 1.22 eV above the valence-band top and 0.21 eV below the conduction-band bottom. That isn't among the levels above, since the state at a charge of 0 misses being stable by 0.14 eV where it comes nearest. In that state, it has 6 O at 2.12 to 2.29 Å, where Bi had 6 O at 2.11 to 2.17 Å, and 2 O atoms have moved 0.7 to 0.9 Å off their sites, and two O have formed a bond of 1.52 Å.", "The closed shell at a charge of 0 came out unstable beside a stable open one, from whose structure it wasn't started. So a lower form or spin of it may have been missed, and its energy and levels aren't settled. That charge may be the lowest in mid-gap, so the energy there isn't settled.", "These numbers aren't settled, and are only for information. The charges that came out stable are +1 and −2. With the Fermi level at the valence-band top, the formation energy came out at 2.99 eV at a charge of 0. Counted from the valence-band top, the runs put the level (+1/−2) at 1.08 eV. In mid-gap the formation energy came out at 2.48 eV.", "With the Fermi level at the valence-band top, the formation energy is 3.12 eV at a charge of +2. By these runs that charge is never stable, and in a larger cell the defect may not keep it.", "The remaining notes are on the crystal's structure and ground state.", "At its size, the gap in r²SCAN is typically 20 to 40% too narrow, by our tests, and can be under half the real one."]}, "run_times": {"this_property": ["Our DFT code, r²SCAN single point (22 atoms, 3×3×3 k-mesh): 15 s on 4 vCPUs (AMD EPYC).", "Our DFT code, HSE06 single point with band energies (22 atoms, 48 k-points, bands at 3 k-points): 19 min on 16 vCPUs (AMD EPYC).", "Our DFT code, r²SCAN single point with band energies (22 atoms, 4×4×4 k-mesh, bands at 4 k-points): 18 s on 4 vCPUs (AMD EPYC).", "Our DFT code, r²SCAN DFPT Γ-point phonons, permittivity and Born charges with their ground state (22 atoms, 4×4×4 k-mesh, further k-points of its own for the field's response): 2.5 min on 16 vCPUs (AMD EPYC).", "pydefect, finite-size charge corrections, 18 runs: 2 to 3 s each on 4 vCPUs (AMD EPYC), summing to 46 s.", "Its runs, timed or not, include those on the perfect crystal, and any on an element, but not those behind its hull of competing phases."]}}